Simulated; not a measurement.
{"formula": "Co2PdPtSi2", "space_group": "P4mm", "property": "plasma frequency and Fermi velocity", "method": {"name": "r²SCAN", "program": "The DFT code and BoltzTraP2 26.3.1", "known_error": "In our tests on 28 metals, its plasma frequencies missed the measured ones by 13% in the median and were mostly too high, most of all in the magnets Fe and FeSn, at 1.7 and 2.6 times the measured."}, "notes": ["BoltzTraP2 interpolated the bands from 252 irreducible k-points. The sums over the Fermi surface are at 300 K, without spin–orbit coupling. The plasma frequency is Drude's, unscreened. All electrons are taken to have one mean free path λ, which isn't calculated. Correlations that make electrons heavier are left out.", "These are the figures of the magnetic order that is given, and can change much with that order.", "The remaining notes are on the crystal's structure and ground state.", "r²SCAN puts the magnetic metals Cr, Fe and Co too low in energy beside many of their compounds, so one that has been made can seem unstable, most of all where that element is among its competing phases."], "caution": "The crystal's structure or ground state is in some doubt; see the notes after the results.", "values": {"plasma_frequency_eV": 3.95, "rms_fermi_velocity_1e5_m_per_s": 3.43, "resistivity_times_mean_free_path_1e-16_ohm_m2": 11.8, "lowest_plasma_frequency_eV": 3.72, "highest_plasma_frequency_eV": 4.05, "resistivity_times_mean_free_path_along_best_axis_1e-16_ohm_m2": 10.8, "resistivity_times_mean_free_path_along_worst_axis_1e-16_ohm_m2": 14.3, "spin_polarisation_of_current_percent": 7}, "structure": {"cell": {"a": 3.552, "c": 5.963}, "sites": [["Co", "2c", 0.5, 0, 0], ["Pd", "1a", 0, 0, 0.3694], ["Pt", "1b", 0.5, 0.5, 0.6348], ["Si", "1a", 0, 0, 0.7665], ["Si", "1b", 0.5, 0.5, 0.2343]], "relaxed_in": "r²SCAN", "starting_structure": "a calculated one from the Open Quantum Materials Database"}, "ground_state": {"method": "r²SCAN", "program": "dft", "energy_above_hull_meV_per_atom": 74, "magnetic_order": "ferromagnetic", "kind_of_order_is_decided_in_this_method": false}, "notes_on_the_results": {"notes": ["The plasma frequency is 4.05 eV in the ab plane and 3.72 along c, with a root mean square of 3.95.", "The resistivity times λ is 10.8 × 10⁻¹⁶ Ω m² in the ab plane and 14.3 along c, with a harmonic mean of 11.8.", "The mean plasma frequency is 2.89 eV for the majority spin and 2.69 eV for the minority spin, which add in squares. In these sums the two spins have 0.21 and 0.43 states per eV and atom, with root-mean-square velocities of 4.36 and 2.85 × 10⁵ m/s. With one relaxation time, the current's spin polarisation is 7%, in favour of the majority spin.", "The remaining notes are on the crystal's structure and ground state.", "The magnetic order is undecided, since the lowest states are too close to rank with confidence. DFT often gives a metal weak moments that the real one lacks, so this one's may not be real."]}, "run_times": {"this_property": ["r²SCAN single point with band energies (6 atoms, 1,176 k-points, bands at 105 k-points, spin-polarised): 98 s on 4 vCPUs (Intel Xeon).", "r²SCAN single point with band energies, 2 runs (6 atoms, 1,176 k-points, spin-polarised): 22 s (bands at 252 k-points) and 29 s (bands at 320 k-points) on 16 vCPUs (Intel Xeon).", "BoltzTraP2, band interpolation and Boltzmann transport, 2 runs (6 atoms, 8 bands): 5 s (105 irreducible k-points) and 6 s (252 irreducible k-points) on 4 vCPUs (AMD EPYC).", "Together these used 21 vCPU-minutes."]}}